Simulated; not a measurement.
{"formula": "LaNpCl6", "space_group": "P-6", "property": "effective masses", "method": {"name": "r²SCAN+rVV10 without spin–orbit coupling or phonons, as the bare bands' conductivity masses, averaged over each edge's carriers at 300 K", "program": "The DFT code and BoltzTraP2 26.3.1"}, "notes": ["A carrier's mass is the harmonic mean over directions.", "The distance to the next band is the least at one k-point, among the states within 0.1 eV of the edge.", "The moments are held in their order, which a real crystal may have lost at 300 K. Another order, even of nearly the same energy, can halve or double a heavy mass.", "Values are capped at 50 mₑ. A heavier mass is only rough, and the interpolation's noise can make it far too light.", "In reality an actinide's 5f bands are much changed by spin–orbit coupling and by correlation, which are left out, so the figures for any edge that is made of them are only a rough guide.", "The remaining notes are on the crystal's structure and ground state.", "A partly filled 5f shell has several states in r²SCAN, and a calculation can end in one that is up to 0.1 eV per atom above the lowest, with another gap and another ranking of the magnetic orders.", "The ground state's moments on neptunium are the spins alone, without the orbital moments that spin–orbit coupling brings. The real moments on neptunium, and their order, may be quite different, or they may vanish.", "r²SCAN puts the filled 5f levels of neptunium too high and the empty ones too low, so the real gap may be much wider than r²SCAN's, as it was by 1.5 to 2 eV in our tests of three dioxides.", "With spin–orbit coupling a gap in r²SCAN+rVV10 is usually too narrow, so it needn't be nearer the real one than the gap without.", "r²SCAN+rVV10 can choose the wrong magnetic order, or give one to a crystal that really has none."], "caution": "Some of these results are doubtful; see the notes after them.", "values": {"electron_mass_mₑ": "over 50", "electron_masses_by_direction_mₑ": {"in the ab plane": "over 50", "along c": "over 50"}, "electron_density_of_states_mass_mₑ": 32, "effective_density_of_conduction_states_at_300_K_per_cm3": 4.6e+21, "distance_to_the_next_conduction_band_of_its_spin_eV": 0.0, "hole_mass_mₑ": "over 50", "hole_masses_by_direction_mₑ": {"in the ab plane": "over 50", "along c": "over 50"}, "hole_density_of_states_mass_mₑ": 40, "effective_density_of_valence_states_at_300_K_per_cm3": 6.4e+21, "distance_to_the_next_valence_band_of_its_spin_eV": 0.0}, "structure": {"cell": {"a": 7.406, "c": 4.335}, "sites": [["La", "1a", 0, 0, 0], ["Np", "1d", "1/3", "2/3", 0.5], ["Cl", "3j", 0.0554, 0.4228, 0], ["Cl", "3k", 0.2826, 0.2514, 0.5]], "relaxed_in": "r²SCAN+rVV10", "starting_structure": "a calculated one from the Open Quantum Materials Database"}, "ground_state": {"method": "r²SCAN+rVV10", "program": "dft", "energy_above_hull_meV_per_atom": 25, "magnetic_order": "antiferromagnetic"}, "notes_on_the_results": {"notes": ["Electrons: 97 mₑ in the ab plane and 300 along c, with a harmonic mean of 130. Their density-of-states mass, with all bands and valleys, is 32.3 mₑ. At the edge's own wavevector, the next band of its spin lies 0.01 eV higher. Among the states within 0.1 eV of the edge, that vertical distance falls to zero.", "Holes: 850 mₑ in the ab plane and 330 along c, with a harmonic mean of 550. Their density-of-states mass, with all bands and valleys, is 40.4 mₑ. At the edge's own wavevector, the next band of its spin lies 0.02 eV lower. Among the states within 0.1 eV of the edge, that vertical distance falls to zero.", "HSE06 puts a band edge in another valley, so the masses may differ from these.", "The gap of these bands, 1.52 eV, is well under HSE06's, 3.89, so their edges may be other states than the real ones, or have other shapes.", "The magnetic cell is twice as large as the crystal's primitive cell. That folds the bands, so the next band can be the same one, brought from another wavevector."], "on_the_method": {"known_error": "We have no test on magnets or on bands as narrow as its electrons' and holes', whose masses depend strongly on the functional, and whose real carriers often hop as small polarons."}}, "run_times": {"this_property": ["r²SCAN+rVV10 single point with band energies, 4 runs (16 atoms, 5×5×5 k-mesh, spin-polarised): from 2.1 min (bands at 40 k-points) to 4.4 min (bands at 320 k-points) on 16 vCPUs (Intel Xeon), summing to 14 min.", "BoltzTraP2, band interpolation and Boltzmann transport (16 atoms, 12 bands, 24 irreducible k-points): 3 s on 4 vCPUs (AMD EPYC).", "Together these used 3.6 vCPU-hours."]}}